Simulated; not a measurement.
{"formula": "Sr6ScCr(BO3)6", "space_group": "R-3", "property": "effective masses", "method": {"name": "r²SCAN+U without spin–orbit coupling or phonons, as the bare bands' conductivity masses, averaged over each edge's carriers at 300 K", "program": "The DFT code and BoltzTraP2 26.3.1"}, "notes": ["A carrier's mass is the harmonic mean over directions.", "The distance to the next band is the least at one k-point, among the states within 0.1 eV of the edge.", "A density-of-states mass is that of one band with both spins which would hold as many carriers.", "The moments are held in their order, which a real crystal may have lost at 300 K. Another order, even of nearly the same energy, can halve or double a heavy mass.", "These masses can depend strongly on the U, and with the same U two codes differed by a quarter in one of our tests. Real carriers in such a crystal may hop as small polarons, which are left out.", "Coordinates of k are in the reciprocal axes of the conventional cell.", "The remaining notes are on the crystal's structure and ground state.", "In our tests on oxides, the gap in r²SCAN with a U missed measured ones by 0.5 eV on average, and was about as often too wide as too narrow.", "r²SCAN+U can choose the wrong magnetic order, or give one to a crystal that really has none."], "caution": "Some of these results are doubtful; see the notes after them.", "structure": {"cell": {"a": 12.069, "c": 9.062}, "sites": [["Sr", "18f", 0.0409, 0.4722, 0.3053], ["Sc", "3a", 0, 0, 0], ["Cr", "3b", 0, 0, 0.5], ["B", "18f", 0.0559, 0.1887, 0.2361], ["O", "18f", 0.0093, 0.2644, 0.1874], ["O", "18f", 0.0294, 0.8767, 0.1425], ["O", "18f", 0.0463, 0.1575, 0.3846]], "relaxed_in": "r²SCAN+U (U = 1 eV on Cr)", "starting_structure": "a calculated one from the Materials Cloud three-dimensional crystals database, as copied in the data set Massive Atomic Diversity"}, "values": {"electron_mass_mₑ": 8.0, "electron_masses_by_direction_mₑ": {"in the ab plane": 7.2, "along c": 10}, "electron_density_of_states_mass_mₑ": 6.1, "effective_density_of_conduction_states_at_300_K_per_cm3": 3.8e+20, "conduction_bottom_at": "Γ", "distance_to_the_next_conduction_band_of_its_spin_eV": 0.0, "distance_to_the_conduction_bottom_of_the_other_spin_eV": 0.62, "hole_mass_mₑ": 24, "hole_masses_by_direction_mₑ": {"in the ab plane": 22, "along c": 28}, "hole_density_of_states_mass_mₑ": 14, "effective_density_of_valence_states_at_300_K_per_cm3": 1.3e+21, "valence_top_at": "zone-boundary point k = (0.5, 0, 0.5)", "distance_to_the_next_valence_band_of_its_spin_eV": 0.0, "distance_to_the_valence_top_of_the_other_spin_eV": 0.54}, "ground_state": {"method": "r²SCAN+U", "program": "dft", "energy_above_hull_meV_per_atom": 0, "magnetic_order": "ferromagnetic", "kind_of_order_is_decided_in_this_method": false}, "notes_on_the_results": {"notes": ["Two bands of one spin meet at the conduction bottom.", "The remaining notes are on the crystal's structure and ground state.", "The magnetic order is undecided, since the lowest states are too close to rank with confidence. The spins lie 7.6 Å or more apart and hardly couple, so they would be paramagnetic at all but the lowest temperatures."], "on_the_method": {"known_error": "We have no test on magnets or on bands as narrow as its electrons' and holes', whose masses depend strongly on the functional and the U, and whose real carriers often hop as small polarons."}}, "run_times": {"this_property": ["r²SCAN+U single point with band energies, 4 runs (32 atoms, 128 k-points, spin-polarised): from 31 s (bands at 30 k-points) to 73 s (bands at 159 k-points) on 16 vCPUs, summing to 3.7 min.", "BoltzTraP2, band interpolation and Boltzmann transport (32 atoms, 5 bands, 157 irreducible k-points): 3 s on 4 vCPUs (AMD EPYC).", "Together these used 59 vCPU-minutes."]}}